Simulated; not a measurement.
{"formula": "Ca2RuP4", "space_group": "Pbca", "property": "relaxed structure and formation energy", "method": {"name": "r²SCAN", "program": "dft", "known_error": "On compounds other than oxides and halides in our tests, it missed measured formation enthalpies by 0.06 eV per atom and volumes by 1.6% on average. Its competing phases and elements may have used any of our builds. Put on one zero, their energies agreed within 0.13 meV per atom in nine of ten, but about one magnetic run in fifty ended in another state."}, "notes": ["A learned potential took the relaxation's first steps, and DFT finished it. No distortion of lower symmetry was looked for, except any that an order of spins or orbitals brings, so the crystal may be unstable against one.", "The hull is built from a list of measured and predicted phases of these elements, in the same method. Most of those were relaxed by a learned potential and then loosely by DFT, which in a few left the potential's cell as it was.", "In our tests the cohesive energies of 22 transition metals missed by 0.4 eV per atom on average, and a compound carries its elements' errors in proportion.", "A label such as P1 counts that element's sites, in the structure's order.", "The formation energy is relative to fcc Ca, hcp Ru and black P (measured enthalpies usually start from red P or else from white P, which lies higher).", "Our list of phases has no other structure of this formula, so none was compared."], "caution": "Some of these results are doubtful; see the notes after them.", "structure": {"cell": {"a": 5.973, "b": 5.978, "c": 15.155}, "sites": [["Ca", "8c", 0.0044, 0.2192, 0.3368], ["Ru", "4a", 0, 0, 0], ["P", "8c", 0.0041, 0.2208, 0.1434], ["P", "8c", 0.1338, 0.1322, 0.5197]], "relaxed_in": "r²SCAN", "before_relaxation": {"source": "a calculated one from the Alexandria database", "space_group": "Pbca", "cell": {"a": 5.993, "b": 5.999, "c": 15.192}, "sites": [["Ca", "8c", 0.0032, 0.2182, 0.3363], ["Ru", "4a", 0, 0, 0], ["P", "8c", 0.0026, 0.2202, 0.1433], ["P", "8c", 0.1343, 0.1318, 0.5196]]}}, "values": {"formation_energy_eV_per_atom": -0.962, "energy_above_hull_meV_per_atom": 67, "cohesive_energy_eV_per_atom": 4.39, "band_gap_eV": 0.47, "gap_is_direct": false, "least_direct_gap_eV": 0.5, "density_g_per_cm3": 3.74, "volume_Å3_per_atom": 19.33, "magnetic_order": "none", "dimensions_of_bonding": 3, "is_polar": false, "nearest_neighbours_Å": {"P–P": 2.21, "Ru–P": 2.34, "Ca–P": 2.93}, "neighbours": {"Ca": "8 P at 2.93 to 3.23 Å and 1 Ru at 2.99 Å", "Ru": "6 P (2 at 2.34, 2 at 2.36 and 2 at 2.54 Å) and 2 Ca at 2.99 Å", "P1": "1 P at 2.21 Å, 1 Ru at 2.54 Å (P–P–Ru 59°) and 5 Ca (1 at 2.93, 3 at 3.00 and 1 at 3.01 Å)", "P2": "2 P at 2.21 and 2.33 Å, 2 Ru at 2.34 and 2.36 Å and 3 Ca (1 at 2.93, 1 at 3.13 and 1 at 3.23 Å)"}, "shortest_distances_of_other_pairs_Å": {"Ca–Ca": 3.98}, "lowest_mixture_of_other_formulas": [{"formula": "CaP", "space_group": "P-62m", "share_of_atoms": 0.571, "formation_energy_eV_per_atom": -1.283, "structure_is_from": "the Materials Project"}, {"formula": "RuP2", "space_group": "Pnnm", "share_of_atoms": 0.429, "formation_energy_eV_per_atom": -0.69, "structure_is_from": "the Materials Project"}], "energy_above_that_mixture_meV_per_atom": 67}, "notes_on_the_results": {"notes": ["With a gap as narrow as this crystal's, r²SCAN can put the wrong valley lowest, as it does in Ge.", "Through its 8 P, Ca shares faces with 2 Ca and 2 Ru, edges with 7 Ca and 2 Ru, and corners with 6 Ca and 1 Ru. Through its 6 P, Ru shares faces with 4 Ca, edges with 4 Ca, and corners with 2 Ca and 4 Ru (Ru–P–Ru 128°).", "No moments survive from a start with parallel spins.", "The band gap is indirect, from Γ to a point near k = (0, 0.25, 0). At their nearest, the two edges' k-points lie 0.26 Å⁻¹ apart. The least direct gap lies at a point near k = (0, 0.25, 0). Here k is in the reciprocal axes of the conventional cell.", "In r²SCAN, a gap as narrow as this crystal's is often half the real one, or less."]}, "run_times": {"relaxation_and_ground_state": ["The learned potential PET-MAD, first guess at the structure, which DFT may not use (28 atoms): 12 s on 4 vCPUs (AMD EPYC).", "r²SCAN single point (28 atoms, 18 k-points, spin-polarised): 32 s on 4 vCPUs (AMD EPYC).", "r²SCAN single point, 2 runs (28 atoms): 13 s (80 k-points) and 16 s (96 k-points) on 16 vCPUs (AMD EPYC).", "r²SCAN relaxation (28 atoms, 32 k-points, 7 steps): 17 s on 16 vCPUs (AMD EPYC).", "r²SCAN single point with band energies, 2 runs (28 atoms, 50 k-points): 15 s (bands at 26 k-points) and 24 s (bands at 67 k-points) on 16 vCPUs (AMD EPYC).", "Together these used 26 vCPU-minutes."]}}